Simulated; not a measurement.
{"material": "amorphous Si₃N₄ on SiGe", "family": "amorphous insulators on silicon, germanium and other cubic channels", "design": {"channel": "SiGe", "host": "Si", "guest": null, "share": 0.3, "nitrogen": 1}, "what": "one periodic stack of amorphous Si₃N₄ and SiGe(001), with two interfaces", "formula": "Ge44N104Si114", "method": "A stack is periodic, with two abrupt interfaces on SiGe(001), and has no native oxide, interlayer, hydrogen or fixed charge. The insulator has just enough extra anions to take the electrons of the faces' cut bonds. The channel is an unstrained, ordered cell of eight atoms, and not a random alloy. The insulator was melted and quenched between the faces by the learned potential PET-MAD, with every mass set to 25 u, under restraints that keep the channel whole, its back bonds free of anions, the anions apart and the film unpolarised. Then r²SCAN relaxed it for up to about eight steps at one k-point, with the channel's inner planes held, and lined up the two sides by the potentials at their atoms. The insulator's edges are medians over 4 cells of the glass alone, which PET-MAD quenched and r²SCAN relaxed. They are from PBE0 with 1/ε∞ of exact exchange, in one snapshot of PET-MAD's zero-point and 300 K vibrations. The channel's edges are HSE06's at r²SCAN's lattice, with the valence edge raised as spin–orbit coupling raises r²SCAN's. The code is our DFT code, but for the channel's lattice and spin–orbit shift and the glass's ε∞, which are VASP's.", "check_against_measurements": {"summary": "This method failed its check, against internal photoemission from one group on 12 channels and photoemission from seven groups on silicon. Between channels, a change in the insulator's conduction edge over the channel's valence edge was 0.68 eV off (root mean square), where 0.5 was allowed and predicting no change gives 0.70. A change of insulator was 0.69 eV off for electrons, against 0.64, and 0.87 for holes, against 0.92. Without silica, both were about twice as far off as predicting no change. Against internal photoemission, the conduction edges of insulators other than silica lay 0.5 eV too low on silicon, on average, and 0.5 eV too high on germanium. Barriers for holes were 0.7 eV too high on average, and Al₂O₃'s and HfO₂'s on silicon 0.9 to 2.3 eV too high. Nine of the alloy channels weren't compared, SiGe among them. The channel's gap, which the barrier for electrons subtracts, is unchecked, as are the density, the permittivity and the bonds.", "properties": {}}, "caveats": ["The potential feels no long-range field, and it sets where the ions near the interface end up, and so the interface's dipole. Melting eight pairs again in r²SCAN moved their mean barriers by up to 0.7 eV, and the standard errors leave that out.", "A stack has a gap if r²SCAN gives it over 0.3 eV at its one k-point. The others are averaged in, and the mean is unsound if they are the majority.", "By our own rule, a cell is partly crystallised if its cations' strongest Bragg peak is over half a perfect crystal's. Glassy ones have 0.15 to 0.4 of it, and some lie between.", "The hybrid's gaps of these glasses can miss those of real films by about 2 eV either way. Silica's is 9.9 eV against a measured 8.9 (Afanas'ev and Stesmans, 2000)."], "this_stack": {"electron_barrier_ev": null, "hole_barrier_ev": null, "r2scan_gap_at_one_k_point_ev": 0.077}, "mean_of_all_stacks": {"electron_barrier_ev": null, "hole_barrier_ev": null, "percent_with_a_gap": 20.0}, "partly_crystallised": false, "strongest_bragg_peak_of_the_cations": 0.304, "mean_atom_of_the_channel_faces": {"bonds_to_insulator_anions": 1.875, "bonds_to_insulator_cations": 0.312, "bonds_along_the_face": 0.0, "share_with_under_four_bonds": 0.25}, "largest_force_left_ev_angstrom": 0.069, "quench_ps": 13.8, "structure_from_learned_potential": {"lattice_angstrom": [[11.106, 0.0, 0.0], [0.0, 11.106, 0.0], [0.0, 0.0, 32.487]], "sites_fractional": [["Si", 0.0346, 0.037, 0.4303], ["Ge", 0.2557, 0.226, 0.4209], ["Si", 0.0722, 0.5448, 0.4229], ["Ge", 0.2655, 0.7594, 0.4131], ["Si", 0.4853, 0.9373, 0.4316], ["Ge", 0.7326, 0.2699, 0.4397], ["Si", 0.5359, 0.5232, 0.4296], ["Ge", 0.7515, 0.7382, 0.4313], ["Si", 0.1392, 0.3785, 0.384], ["Ge", 0.4025, 0.105, 0.3846], ["Si", 0.1241, 0.894, 0.381], ["Ge", 0.4045, 0.6257, 0.3806], ["Si", 0.6331, 0.387, 0.3859], ["Ge", 0.8749, 0.1359, 0.3927], ["Si", 0.6276, 0.8582, 0.3841], ["Ge", 0.8987, 0.6304, 0.3858], ["Si", 0.0024, 0.2533, 0.3447], ["Ge", 0.2575, 0.0068, 0.3397], ["Si", 0.0078, 0.7596, 0.341], ["Ge", 0.2587, 0.5056, 0.3415], ["Si", 0.5113, 0.2532, 0.344], ["Ge", 0.7497, 0.0046, 0.3463], ["Si", 0.5109, 0.7537, 0.3376], ["Ge", 0.7607, 0.5066, 0.3426], ["Si", 0.1223, 0.125, 0.2991], ["Ge", 0.3778, 0.375, 0.2991], ["Si", 0.1223, 0.625, 0.2991], ["Ge", 0.3778, 0.875, 0.2991], ["Si", 0.6223, 0.125, 0.2991], ["Ge", 0.8778, 0.375, 0.2991], ["Si", 0.6223, 0.625, 0.2991], ["Ge", 0.8778, 0.875, 0.2991], ["Si", 0.0027, 0.0, 0.2564], ["Ge", 0.2472, 0.25, 0.2564], ["Si", 0.0027, 0.5, 0.2564], ["Ge", 0.2472, 0.75, 0.2564], ["Si", 0.5027, 0.0, 0.2564], ["Ge", 0.7472, 0.25, 0.2564], ["Si", 0.5027, 0.5, 0.2564], ["Ge", 0.7472, 0.75, 0.2564], ["Si", 0.1223, 0.375, 0.2137], ["Ge", 0.3778, 0.125, 0.2137], ["Si", 0.1223, 0.875, 0.2137], ["Ge", 0.3778, 0.625, 0.2137], ["Si", 0.6223, 0.375, 0.2137], ["Ge", 0.8778, 0.125, 0.2137], ["Si", 0.6223, 0.875, 0.2137], ["Ge", 0.8778, 0.625, 0.2137], ["Si", 0.0027, 0.25, 0.1709], ["Ge", 0.2472, 0.0, 0.1709], ["Si", 0.0027, 0.75, 0.1709], ["Ge", 0.2472, 0.5, 0.1709], ["Si", 0.5027, 0.25, 0.1709], ["Ge", 0.7472, 0.0, 0.1709], ["Si", 0.5027, 0.75, 0.1709], ["Ge", 0.7472, 0.5, 0.1709], ["Si", 0.1223, 0.125, 0.1282], ["Ge", 0.3778, 0.375, 0.1282], ["Si", 0.1223, 0.625, 0.1282], ["Ge", 0.3778, 0.875, 0.1282], ["Si", 0.6223, 0.125, 0.1282], ["Ge", 0.8778, 0.375, 0.1282], ["Si", 0.6223, 0.625, 0.1282], ["Ge", 0.8778, 0.875, 0.1282], ["Si", 0.9972, 0.9998, 0.0838], ["Ge", 0.2409, 0.2549, 0.0857], ["Si", 0.0008, 0.4967, 0.0838], ["Ge", 0.2372, 0.7589, 0.0855], ["Si", 0.5007, 0.0104, 0.0856], ["Ge", 0.7497, 0.2507, 0.0794], ["Si", 0.4998, 0.5087, 0.0858], ["Ge", 0.7434, 0.7565, 0.0828], ["Si", 0.1111, 0.3634, 0.0392], ["Ge", 0.3853, 0.1507, 0.0439], ["Si", 0.115, 0.8786, 0.0379], ["Ge", 0.3727, 0.6376, 0.0461], ["Si", 0.6121, 0.3918, 0.0385], ["Ge", 0.8715, 0.101, 0.0345], ["Si", 0.6289, 0.9019, 0.0418], ["Ge", 0.8912, 0.635, 0.0396], ["Si", 0.0411, 0.1919, 0.9891], ["Ge", 0.2532, 0.0205, 0.0045], ["Si", 0.0396, 0.7166, 0.9883], ["Ge", 0.2482, 0.5034, 0.0049], ["Si", 0.4555, 0.3136, 0.9951], ["Ge", 0.7186, 0.9476, 0.9569], ["Si", 0.4598, 0.8024, 0.0081], ["Ge", 0.7302, 0.5434, 0.0009], ["N", 0.8159, 0.0717, 0.7673], ["Si", 0.6045, 0.8015, 0.7365], ["N", 0.3469, 0.1541, 0.8996], ["Si", 0.4533, 0.0153, 0.7261], ["N", 0.8649, 0.3007, 0.7273], ["N", 0.6444, 0.6332, 0.6102], ["N", 0.8805, 0.307, 0.8821], ["N", 0.5003, 0.2717, 0.8133], ["Si", 0.4622, 0.8604, 0.6642], ["N", 0.7629, 0.2771, 0.8097], ["N", 0.2375, 0.8293, 0.7586], ["Si", 0.8106, 0.2491, 0.5246], ["Si", 0.7205, 0.7729, 0.8559], ["N", 0.3826, 0.8986, 0.8938], ["N", 0.6378, 0.6815, 0.8216], ["N", 0.072, 0.9663, 0.804], ["N", 0.2392, 0.3822, 0.6717], ["Si", 0.9502, 0.8837, 0.5924], ["N", 0.6217, 0.8178, 0.8913], ["Si", 0.855, 0.5651, 0.6656], ["N", 0.8759, 0.7428, 0.5773], ["N", 0.9955, 0.9236, 0.4601], ["Si", 0.5385, 0.6364, 0.5706], ["Si", 0.2486, 0.7274, 0.7173], ["N", 0.1645, 0.7729, 0.5042], ["Si", 0.7265, 0.7527, 0.5873], ["N", 0.8558, 0.7302, 0.6717], ["Si", 0.4168, 0.1438, 0.6462], ["N", 0.292, 0.5787, 0.7265], ["N", 0.1247, 0.357, 0.7435], ["Si", 0.6328, 0.2986, 0.8411], ["N", 0.5362, 0.6604, 0.745], ["Si", 0.3804, 0.397, 0.6477], ["Si", 0.5497, 0.8716, 0.5198], ["Si", 0.7677, 0.2229, 0.7601], ["N", 0.7611, 0.1092, 0.9363], ["Si", 0.3648, 0.8794, 0.7907], ["Si", 0.8358, 0.7569, 0.7856], ["N", 0.8181, 0.5808, 0.5195], ["N", 0.208, 0.999, 0.5078], ["N", 0.1902, 0.5615, 0.8873], ["N", 0.1098, 0.5842, 0.6112], ["Si", 0.5736, 0.3819, 0.5574], ["Si", 0.2419, 0.5712, 0.5839], ["N", 0.4562, 0.2717, 0.6731], ["Si", 0.2418, 0.4247, 0.8753], ["N", 0.5795, 0.9468, 0.4742], ["N", 0.471, 0.5204, 0.6666], ["N", 0.968, 0.4993, 0.9245], ["N", 0.1581, 0.0645, 0.8761], ["Si", 0.1667, 0.2532, 0.6452], ["N", 0.6253, 0.0502, 0.8184], ["N", 0.0279, 0.2056, 0.6725], ["N", 0.9822, 0.456, 0.5455], ["Si", 0.0531, 0.0741, 0.8363], ["N", 0.3502, 0.4073, 0.9785], ["Si", 0.6466, 0.0693, 0.503], ["N", 0.4209, 0.0085, 0.677], ["N", 0.2438, 0.5354, 0.5307], ["N", 0.399, 0.3996, 0.886], ["N", 0.1259, 0.1513, 0.4492], ["N", 0.6471, 0.2764, 0.728], ["N", 0.9953, 0.8996, 0.7253], ["N", 0.3341, 0.447, 0.5952], ["N", 0.5902, 0.9964, 0.5465], ["Si", 0.7506, 0.3328, 0.6929], ["N", 0.4043, 0.8308, 0.5301], ["N", 0.562, 0.0134, 0.9449], ["N", 0.6358, 0.7458, 0.5385], ["N", 0.8258, 0.3472, 0.4824], ["Si", 0.1129, 0.3493, 0.7982], ["N", 0.5764, 0.5239, 0.5363], ["N", 0.2507, 0.3706, 0.8218], ["Si", 0.6003, 0.6946, 0.9271], ["N", 0.7236, 0.6139, 0.948], ["N", 0.3574, 0.9059, 0.9842], ["N", 0.9959, 0.7298, 0.781], ["N", 0.0299, 0.5346, 0.4732], ["N", 0.9899, 0.9401, 0.5451], ["Si", 0.4525, 0.2674, 0.9047], ["N", 0.0871, 0.3399, 0.6085], ["Si", 0.0978, 0.5938, 0.9254], ["Si", 0.7333, 0.5639, 0.8353], ["N", 0.1673, 0.1219, 0.9662], ["Si", 0.0051, 0.3301, 0.7087], ["Si", 0.4674, 0.7836, 0.8715], ["N", 0.5773, 0.3841, 0.6114], ["N", 0.4638, 0.139, 0.751], ["N", 0.6962, 0.2831, 0.5588], ["N", 0.447, 0.3236, 0.5326], ["Si", 0.3939, 0.7817, 0.5807], ["Si", 0.1621, 0.6159, 0.4923], ["Si", 0.1443, 0.7242, 0.6319], ["Si", 0.4905, 0.2738, 0.7253], ["N", 0.5158, 0.7743, 0.96], ["N", 0.7576, 0.8302, 0.7461], ["N", 0.4829, 0.8942, 0.7536], ["Si", 0.8894, 0.1212, 0.6518], ["N", 0.0203, 0.4596, 0.8129], ["Si", 0.9117, 0.4711, 0.4991], ["N", 0.3765, 0.7518, 0.686], ["Si", 0.8992, 0.5822, 0.5674], ["Si", 0.083, 0.8615, 0.7706], ["N", 0.473, 0.4029, 0.4493], ["N", 0.8214, 0.5968, 0.7916], ["Si", 0.496, 0.1142, 0.805], ["N", 0.7761, 0.2387, 0.6482], ["Si", 0.7705, 0.0169, 0.8185], ["N", 0.5909, 0.2187, 0.8838], ["Si", 0.024, 0.4669, 0.6295], ["Si", 0.6736, 0.6111, 0.5076], ["Si", 0.3145, 0.0264, 0.8694], ["N", 0.8051, 0.8628, 0.8252], ["Si", 0.3927, 0.3812, 0.8002], ["N", 0.4204, 0.7679, 0.821], ["N", 0.3403, 0.2043, 0.4705], ["Si", 0.9118, 0.0717, 0.5526], ["N", 0.887, 0.0917, 0.8546], ["Si", 0.6101, 0.5097, 0.6428], ["N", 0.8219, 0.9928, 0.6808], ["N", 0.2665, 0.7231, 0.5982], ["N", 0.9515, 0.2182, 0.5448], ["Si", 0.8662, 0.6194, 0.9214], ["Si", 0.8959, 0.2478, 0.835], ["N", 0.1278, 0.7239, 0.6852], ["Si", 0.8698, 0.1703, 0.9087], ["N", 0.8814, 0.5215, 0.6145], ["Si", 0.2135, 0.1534, 0.4964], ["N", 0.9014, 0.0407, 0.6048], ["N", 0.6429, 0.4503, 0.8544], ["N", 0.8085, 0.6499, 0.8729], ["N", 0.0457, 0.8449, 0.6305], ["Si", 0.5858, 0.9821, 0.5984], ["Si", 0.1954, 0.1723, 0.9142], ["Si", 0.0565, 0.322, 0.5581], ["N", 0.1531, 0.6132, 0.9753], ["Si", 0.4331, 0.6152, 0.7067], ["N", 0.7952, 0.0948, 0.5145], ["N", 0.1487, 0.3191, 0.9012], ["Si", 0.9987, 0.3548, 0.9128], ["N", 0.5225, 0.2578, 0.9526], ["Si", 0.66, 0.2464, 0.6124], ["Si", 0.7484, 0.8584, 0.6645], ["N", 0.4674, 0.8816, 0.6114], ["N", 0.4458, 0.5209, 0.8152], ["N", 0.6061, 0.1993, 0.4747], ["N", 0.6374, 0.6191, 0.4559], ["N", 0.9838, 0.7169, 0.9375], ["N", 0.6063, 0.8335, 0.6843], ["N", 0.4918, 0.6374, 0.8928], ["Si", 0.3065, 0.3827, 0.5459], ["Si", 0.6159, 0.15, 0.9309], ["N", 0.3862, 0.371, 0.7467], ["N", 0.1997, 0.6252, 0.4393], ["N", 0.1901, 0.2787, 0.5318], ["N", 0.3664, 0.0189, 0.8178], ["N", 0.2814, 0.1723, 0.6259], ["Si", 0.0742, 0.9048, 0.5036], ["Si", 0.2903, 0.87, 0.4981], ["Si", 0.8517, 0.9617, 0.7326], ["Si", 0.5048, 0.651, 0.798], ["Si", 0.4505, 0.9119, 0.9422], ["Si", 0.2534, 0.4235, 0.7231], ["N", 0.0346, 0.2215, 0.8141], ["N", 0.5587, 0.1229, 0.6175], ["N", 0.9708, 0.2306, 0.9442], ["N", 0.7248, 0.4831, 0.6772], ["Si", 0.9974, 0.8083, 0.6823], ["N", 0.357, 0.8602, 0.4486], ["Si", 0.4942, 0.5062, 0.8663], ["N", 0.9788, 0.4685, 0.6804], ["Si", 0.4699, 0.2839, 0.4811], ["Si", 0.9728, 0.5856, 0.7972], ["N", 0.7085, 0.8856, 0.6125]]}, "structure_after_r2scan": {"lattice_angstrom": [[11.106, 0.0, 0.0], [0.0, 11.106, 0.0], [0.0, 0.0, 32.487]], "sites_fractional": [["Si", 0.024, 0.0267, 0.4328], ["Ge", 0.2449, 0.2164, 0.4231], ["Si", 0.0628, 0.5342, 0.4252], ["Ge", 0.2572, 0.7487, 0.4159], ["Si", 0.4721, 0.9297, 0.4328], ["Ge", 0.7202, 0.2616, 0.4428], ["Si", 0.5242, 0.5087, 0.4319], ["Ge", 0.7369, 0.7236, 0.4306], ["Si", 0.1333, 0.3714, 0.3859], ["Ge", 0.394, 0.1008, 0.3865], ["Si", 0.1211, 0.8845, 0.3816], ["Ge", 0.3973, 0.6167, 0.3817], ["Si", 0.6291, 0.3784, 0.3854], ["Ge", 0.8674, 0.1296, 0.3921], ["Si", 0.6164, 0.852, 0.3855], ["Ge", 0.8961, 0.6255, 0.3872], ["Si", 0.9982, 0.2499, 0.3451], ["Ge", 0.252, 0.0014, 0.3404], ["Si", 0.0024, 0.7555, 0.3415], ["Ge", 0.2516, 0.4986, 0.3421], ["Si", 0.5051, 0.2466, 0.3442], ["Ge", 0.7434, 0.9978, 0.3463], ["Si", 0.5034, 0.7464, 0.3385], ["Ge", 0.7555, 0.5038, 0.3437], ["Si", 0.1223, 0.125, 0.2991], ["Ge", 0.3778, 0.375, 0.2991], ["Si", 0.1223, 0.625, 0.2991], ["Ge", 0.3778, 0.875, 0.2991], ["Si", 0.6223, 0.125, 0.2991], ["Ge", 0.8778, 0.375, 0.2991], ["Si", 0.6223, 0.625, 0.2991], ["Ge", 0.8778, 0.875, 0.2991], ["Si", 0.0027, 0.0, 0.2564], ["Ge", 0.2472, 0.25, 0.2564], ["Si", 0.0027, 0.5, 0.2564], ["Ge", 0.2472, 0.75, 0.2564], ["Si", 0.5027, 0.0, 0.2564], ["Ge", 0.7472, 0.25, 0.2564], ["Si", 0.5027, 0.5, 0.2564], ["Ge", 0.7472, 0.75, 0.2564], ["Si", 0.1223, 0.375, 0.2137], ["Ge", 0.3778, 0.125, 0.2137], ["Si", 0.1223, 0.875, 0.2137], ["Ge", 0.3778, 0.625, 0.2137], ["Si", 0.6223, 0.375, 0.2137], ["Ge", 0.8778, 0.125, 0.2137], ["Si", 0.6223, 0.875, 0.2137], ["Ge", 0.8778, 0.625, 0.2137], ["Si", 0.0027, 0.25, 0.1709], ["Ge", 0.2472, 0.0, 0.1709], ["Si", 0.0027, 0.75, 0.1709], ["Ge", 0.2472, 0.5, 0.1709], ["Si", 0.5027, 0.25, 0.1709], ["Ge", 0.7472, 0.0, 0.1709], ["Si", 0.5027, 0.75, 0.1709], ["Ge", 0.7472, 0.5, 0.1709], ["Si", 0.1223, 0.125, 0.1282], ["Ge", 0.3778, 0.375, 0.1282], ["Si", 0.1223, 0.625, 0.1282], ["Ge", 0.3778, 0.875, 0.1282], ["Si", 0.6223, 0.125, 0.1282], ["Ge", 0.8778, 0.375, 0.1282], ["Si", 0.6223, 0.625, 0.1282], ["Ge", 0.8778, 0.875, 0.1282], ["Si", 0.9948, 0.9985, 0.0846], ["Ge", 0.2393, 0.2548, 0.0864], ["Si", 0.9986, 0.4952, 0.0842], ["Ge", 0.2338, 0.7601, 0.0867], ["Si", 0.5009, 0.0093, 0.086], ["Ge", 0.7461, 0.2516, 0.0813], ["Si", 0.4988, 0.5082, 0.0862], ["Ge", 0.7432, 0.7548, 0.0834], ["Si", 0.103, 0.3568, 0.0404], ["Ge", 0.3784, 0.1434, 0.0448], ["Si", 0.1073, 0.8731, 0.0389], ["Ge", 0.3674, 0.636, 0.0482], ["Si", 0.6068, 0.3833, 0.04], ["Ge", 0.8596, 0.0996, 0.0386], ["Si", 0.6306, 0.8998, 0.0428], ["Ge", 0.8867, 0.6302, 0.0403], ["Si", 0.0248, 0.1838, 0.9906], ["Ge", 0.2423, 0.0144, 0.0068], ["Si", 0.0293, 0.7104, 0.9898], ["Ge", 0.2399, 0.5003, 0.0076], ["Si", 0.4488, 0.303, 0.9982], ["Ge", 0.7026, 0.9301, 0.9533], ["Si", 0.4546, 0.7993, 0.0104], ["Ge", 0.7249, 0.5346, 0.0029], ["N", 0.7954, 0.0568, 0.7696], ["Si", 0.5849, 0.7855, 0.7384], ["N", 0.3302, 0.1377, 0.9028], ["Si", 0.4372, 0.9997, 0.7279], ["N", 0.846, 0.2873, 0.7296], ["N", 0.624, 0.6193, 0.6117], ["N", 0.8651, 0.2946, 0.8837], ["N", 0.4793, 0.2553, 0.8166], ["Si", 0.4447, 0.8453, 0.6657], ["N", 0.7445, 0.2627, 0.8116], ["N", 0.2185, 0.8131, 0.7609], ["Si", 0.7956, 0.2377, 0.5273], ["Si", 0.7015, 0.7575, 0.8574], ["N", 0.3641, 0.8832, 0.8964], ["N", 0.6169, 0.6643, 0.8252], ["N", 0.0534, 0.9445, 0.8084], ["N", 0.2232, 0.3652, 0.6739], ["Si", 0.9308, 0.8705, 0.5945], ["N", 0.6037, 0.8031, 0.8933], ["Si", 0.837, 0.5503, 0.6674], ["N", 0.8586, 0.7287, 0.5797], ["N", 0.9798, 0.9175, 0.4632], ["Si", 0.5206, 0.6228, 0.571], ["Si", 0.2303, 0.7123, 0.7191], ["N", 0.1504, 0.7636, 0.5071], ["Si", 0.7088, 0.7384, 0.5889], ["N", 0.8371, 0.7154, 0.6746], ["Si", 0.3988, 0.1273, 0.6479], ["N", 0.274, 0.5637, 0.7289], ["N", 0.1056, 0.344, 0.7457], ["Si", 0.6143, 0.2834, 0.8425], ["N", 0.5172, 0.6445, 0.7476], ["Si", 0.3645, 0.3809, 0.6491], ["Si", 0.5352, 0.8608, 0.5211], ["Si", 0.7487, 0.209, 0.7617], ["N", 0.7471, 0.0949, 0.9383], ["Si", 0.3449, 0.8638, 0.7923], ["Si", 0.819, 0.7415, 0.7874], ["N", 0.8034, 0.5687, 0.5214], ["N", 0.1925, 0.9892, 0.5105], ["N", 0.1753, 0.5461, 0.8907], ["N", 0.0967, 0.5702, 0.6149], ["Si", 0.5576, 0.3679, 0.5594], ["Si", 0.2263, 0.5588, 0.5863], ["N", 0.4376, 0.2547, 0.6753], ["Si", 0.2247, 0.4095, 0.877], ["N", 0.5657, 0.9377, 0.4759], ["N", 0.4535, 0.5045, 0.6692], ["N", 0.9519, 0.4863, 0.9289], ["N", 0.1397, 0.0509, 0.8785], ["Si", 0.1488, 0.2386, 0.6472], ["N", 0.606, 0.0359, 0.8233], ["N", 0.0095, 0.1915, 0.6749], ["N", 0.9664, 0.4438, 0.5479], ["Si", 0.0341, 0.0583, 0.838], ["N", 0.3447, 0.4014, 0.9847], ["Si", 0.6328, 0.0581, 0.5046], ["N", 0.4033, 0.9929, 0.6791], ["N", 0.2284, 0.5247, 0.5332], ["N", 0.3805, 0.3849, 0.8899], ["N", 0.1139, 0.1415, 0.4513], ["N", 0.6282, 0.2643, 0.7307], ["N", 0.9754, 0.8838, 0.7284], ["N", 0.3172, 0.4338, 0.5975], ["N", 0.5796, 0.9834, 0.5485], ["Si", 0.7314, 0.319, 0.6947], ["N", 0.3895, 0.824, 0.532], ["N", 0.5483, 0.9999, 0.9469], ["N", 0.618, 0.7319, 0.5405], ["N", 0.8121, 0.3361, 0.4854], ["Si", 0.0947, 0.3347, 0.7999], ["N", 0.564, 0.5096, 0.5381], ["N", 0.2321, 0.3556, 0.8244], ["Si", 0.5832, 0.6814, 0.9289], ["N", 0.7092, 0.606, 0.9517], ["N", 0.3492, 0.8993, 0.9879], ["N", 0.9781, 0.7125, 0.7837], ["N", 0.0171, 0.5241, 0.4753], ["N", 0.9738, 0.9271, 0.5478], ["Si", 0.4357, 0.2518, 0.9068], ["N", 0.0696, 0.3264, 0.611], ["Si", 0.0825, 0.581, 0.9281], ["Si", 0.7136, 0.5474, 0.8377], ["N", 0.1525, 0.114, 0.9693], ["Si", 0.9863, 0.316, 0.7104], ["Si", 0.4476, 0.7671, 0.8732], ["N", 0.5571, 0.3693, 0.6138], ["N", 0.4484, 0.1227, 0.7533], ["N", 0.6812, 0.2709, 0.5618], ["N", 0.4313, 0.3093, 0.5355], ["Si", 0.3775, 0.7692, 0.5816], ["Si", 0.1484, 0.607, 0.4947], ["Si", 0.1272, 0.7124, 0.6339], ["Si", 0.4717, 0.2578, 0.727], ["N", 0.5037, 0.7641, 0.9626], ["N", 0.7378, 0.8153, 0.7489], ["N", 0.4659, 0.8798, 0.7564], ["Si", 0.8703, 0.107, 0.6536], ["N", 0.0017, 0.4434, 0.8167], ["Si", 0.8991, 0.4607, 0.5011], ["N", 0.3591, 0.7377, 0.6887], ["Si", 0.8828, 0.5693, 0.5693], ["Si", 0.0643, 0.845, 0.7727], ["N", 0.4544, 0.3984, 0.4546], ["N", 0.8028, 0.5811, 0.7948], ["Si", 0.478, 0.0978, 0.807], ["N", 0.7561, 0.2239, 0.6509], ["Si", 0.7508, 0.0014, 0.8201], ["N", 0.5759, 0.2074, 0.8867], ["Si", 0.0076, 0.4537, 0.6318], ["Si", 0.6594, 0.5976, 0.5093], ["Si", 0.2956, 0.0113, 0.8713], ["N", 0.787, 0.8474, 0.8275], ["Si", 0.3736, 0.3656, 0.802], ["N", 0.4007, 0.7523, 0.8232], ["N", 0.3269, 0.1929, 0.4732], ["Si", 0.8955, 0.0588, 0.5544], ["N", 0.8694, 0.0787, 0.8572], ["Si", 0.5912, 0.4959, 0.6444], ["N", 0.8031, 0.9776, 0.6831], ["N", 0.2513, 0.7109, 0.6008], ["N", 0.9359, 0.2056, 0.5478], ["Si", 0.8515, 0.608, 0.9235], ["Si", 0.8789, 0.2349, 0.8362], ["N", 0.1098, 0.7118, 0.6874], ["Si", 0.8541, 0.1568, 0.9093], ["N", 0.8664, 0.5095, 0.6167], ["Si", 0.1994, 0.1434, 0.4985], ["N", 0.8812, 0.027, 0.6067], ["N", 0.6245, 0.4341, 0.8574], ["N", 0.7876, 0.6338, 0.8761], ["N", 0.0257, 0.8312, 0.633], ["Si", 0.57, 0.9676, 0.6001], ["Si", 0.1783, 0.1589, 0.9157], ["Si", 0.0414, 0.3095, 0.5603], ["N", 0.1414, 0.606, 0.9779], ["Si", 0.4146, 0.6001, 0.7086], ["N", 0.7803, 0.0842, 0.5165], ["N", 0.1325, 0.3062, 0.9045], ["Si", 0.982, 0.3425, 0.9144], ["N", 0.5069, 0.2422, 0.9554], ["Si", 0.6413, 0.2314, 0.6144], ["Si", 0.7304, 0.8422, 0.6664], ["N", 0.4515, 0.8671, 0.6131], ["N", 0.4267, 0.5048, 0.8182], ["N", 0.5933, 0.1913, 0.4773], ["N", 0.627, 0.6069, 0.4573], ["N", 0.97, 0.7042, 0.9399], ["N", 0.5881, 0.8178, 0.6866], ["N", 0.4732, 0.6219, 0.8963], ["Si", 0.2912, 0.3711, 0.5477], ["Si", 0.6017, 0.1374, 0.9328], ["N", 0.3667, 0.3539, 0.749], ["N", 0.1876, 0.6173, 0.4422], ["N", 0.1747, 0.2671, 0.5342], ["N", 0.3484, 0.0028, 0.8204], ["N", 0.2623, 0.1553, 0.6285], ["Si", 0.0594, 0.895, 0.5062], ["Si", 0.2757, 0.8616, 0.4998], ["Si", 0.8319, 0.9463, 0.7345], ["Si", 0.4851, 0.635, 0.8], ["Si", 0.4349, 0.8998, 0.9435], ["Si", 0.2352, 0.4087, 0.7247], ["N", 0.0179, 0.2056, 0.8162], ["N", 0.5411, 0.1076, 0.6197], ["N", 0.9515, 0.22, 0.9466], ["N", 0.7063, 0.4694, 0.679], ["Si", 0.9784, 0.7943, 0.6843], ["N", 0.3447, 0.8518, 0.4509], ["Si", 0.4761, 0.4906, 0.8689], ["N", 0.9602, 0.4543, 0.6828], ["Si", 0.4545, 0.2742, 0.4834], ["Si", 0.9542, 0.5675, 0.7984], ["N", 0.6913, 0.8702, 0.6149]]}, "definitions": "The barrier for holes is the channel's valence edge less the insulator's, and that for electrons is the insulator's conduction edge less the channel's. By our own rule, the glass's valence edge passes over one filled level for every 20 anions, which in oxides usually puts it 0.2 to 0.7 eV under the highest, and with nitrogen can put it further. Its conduction edge passes over up to as many empty levels that are spread over fewer than ten atoms.", "notes_on_the_results": {"why_null": "Most of this design's stacks have no gap, so charge can cross their interfaces and pin the line-up. The mean barriers are left null, as are those of each stack with no gap."}, "run_times": ["r²SCAN and HSE06 on the channel's crystal in our DFT code (8 atoms): 40 s on 16 vCPUs (AMD EPYC).", "melt, quench and vibrations of the glass with PET-MAD, 6 runs (133 atoms): 1,193 to 2,616 s each on 4 vCPUs (AMD EPYC, Intel Xeon).", "r²SCAN relaxation of the glass in our DFT code, 4 runs (133 atoms): 79 to 290 s each on 16 vCPUs (AMD EPYC, Intel Xeon).", "levels of the glass in our DFT code, once with HSE06 and twice with dielectric-dependent PBE0, 4 runs (133 atoms): 159 to 554 s each on 16 vCPUs (AMD EPYC).", "r²SCAN relaxation of the glass in our DFT code, with no result, 2 runs: 426 to 489 s each on 16 vCPUs (AMD EPYC, Intel Xeon).", "melt and quench of the insulator on the channel with PET-MAD, 10 runs (262 atoms): 524 to 1,491 s each on 16 vCPUs (AMD EPYC, Intel Xeon).", "r²SCAN relaxation of the stack in our DFT code, 10 runs (262 atoms): 174 to 521 s each on 16 vCPUs (Intel Xeon)."]}